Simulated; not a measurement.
{"material": "amorphous SiO₂/largely crystalline HfO₂ with an oxide layer of 50% La and 50% Sc", "family": "dipole layers between amorphous silica and largely crystalline hafnia", "design": {"dopant": "La", "codopant": "Sc", "share": 50}, "added_cations_1e14_per_cm2": {"La": 3.63, "Sc": 3.63}, "method": "Learned potentials made this structure. NEP89 quenched the two films, and PET-MAD relaxed them, and then, with every mass set to 25 u, melted the middle of the stack at 5000 K, held it at 3200 K for 4.5 ps, cooled it to 1400 K in 9 ps and then to 100 K, and relaxed it. r²SCAN at 500 eV (PAW, Γ point, dipole correction) then relaxed it for up to 12 steps, towards 0.12 eV/Å. Atoms tagged 0 stayed where the potentials put them, and those tagged 2 moved as one body. The undoped stacks' and crystalline oxides' values were calculated beforehand in the DFT code, with the same PAW files. A threshold shift is the vacuum step of a blank, which is the same stack with a layer of HfO₂, less this stack's.", "check_against_measurements": "This method missed its check: for six elements, differences between mean shifts were 0.32 V off, where 0.25 was allowed and predicting no change gives 0.44. That supports a large change's direction, and not its size. The other quantities are unchecked. Measured with Sc alone, in other stacks: −0.05 V for a whole film of its oxide, with fixed charge taken out (Adachi et al., ECS Transactions 11(4), 157, 2007).", "limits": "There is no silicon channel, gate metal or fixed charge, and the layer was put at the interface by hand. The potentials have no explicit long-range electrostatics. PET-MAD's energies favour large dipoles more than r²SCAN's do, so it probably exaggerates differences between layers. The slab's free faces can set its gap. The melt's height is fixed by an assumed volume for each oxide, which the added thickness mostly repeats.", "note": "This is one small glass. Its step scatters from glass to glass by 0.6 to 1.2 V, depending on the layer, so only the mean of many is a prediction. A state's shares are as the DFT code divides it among the atoms, and another division would give other shares.", "zero_of_the_shifts": "The blank only adds HfO₂ to HfO₂, which should shift nothing, yet its vacuum step lies 0.26 ± 0.05 V from that of the stack with no layer, for an unknown cause. So the zero of these shifts is unsure by about that much, and those from the blank were mostly more negative than the measured ones.", "threshold_shift_of_all_cells_V": {"mean": -0.437, "standard_error": 0.065, "cells": 128, "mean_from_the_stack_with_no_layer": -0.172}, "r2SCAN": {"vacuum_step_hafnia_less_silica_eV": -1.072, "slab_gap_eV": 4.024, "highest_filled_state_shares": {"Si": 0.0, "O": 0.96, "Hf": 0.04, "Sc": 0.0, "La": 0.0}, "lowest_empty_state_shares": {"Si": 0.0, "O": 0.39, "Hf": 0.6, "Sc": 0.01, "La": 0.0}, "threshold_shift_V": -1.07, "largest_force_left_eV_per_angstrom": 0.114, "dopants": {"La": {"effective_coordination_number": 4.82, "oxygen_bond_angstrom": 2.397, "share_of_its_oxygens_on_Si": 0.42, "share_of_its_oxygens_on_Hf": 0.58}, "Sc": {"effective_coordination_number": 4.46, "oxygen_bond_angstrom": 2.049, "share_of_its_oxygens_on_Si": 0.44, "share_of_its_oxygens_on_Hf": 0.61}}, "Si_O_Si_bridges": 40, "oxygens_on_one_Si": 16, "O_O_bonds": 0}, "structure_from_the_learned_potentials": {"cell_angstrom": [10.5, 10.5, 29.0], "elements": "Si Si O O O Si O Si Si O O Si O O Si O O O O O O Si O O Si Si Si Si O O O Si O O O O Si O Si O O O O O Si O O O Si O O Si O Si O O Si O O O Si O Si O O O O O Si O Si O Hf O Hf O O O O O O O O O Hf Hf Hf Hf O O O O O O O Hf Hf Hf O O O O O Hf Hf O O O O Hf O Hf O O O Hf O Hf Hf O Hf O O Hf O O O O Hf Hf Hf O Hf O O O O O Hf O Hf O O O O Sc O La O O Sc La O O O Sc La La O O O Sc O O", "tags": "11010011101110000100101101000010011000100000001101111100010111110011101111111111112121212122211211222122222122221212212212121221212111212111122211111111111111111111", "positions_angstrom": [[4.994, 1.512, 10.895], [5.736, 7.545, 9.594], [6.332, 1.3, 5.246], [7.038, 4.381, 11.453], [5.314, 8.679, 8.454], [4.929, 1.329, 6.1], [8.784, 7.181, 16.285], [7.523, 3.283, 10.409], [0.075, 8.159, 12.526], [9.841, 3.925, 6.974], [6.263, 2.247, 10.165], [7.873, 3.708, 14.458], [10.302, 4.828, 10.761], [1.359, 10.039, 5.493], [8.41, 9.022, 7.441], [3.289, 8.158, 5.673], [5.456, 6.79, 6.47], [7.324, 2.128, 14.161], [3.045, 9.826, 7.686], [9.927, 9.384, 7.012], [4.512, 6.535, 10.08], [8.284, 3.799, 7.435], [0.995, 2.45, 11.514], [2.417, 1.323, 13.356], [10.483, 0.13, 6.138], [0.666, 6.192, 10.421], [7.74, 1.018, 6.021], [6.879, 6.454, 7.164], [4.402, 2.863, 6.18], [0.426, 1.409, 7.008], [9.908, 9.099, 11.289], [3.821, 6.833, 6.452], [3.861, 0.31, 5.41], [4.728, 8.542, 12.937], [0.785, 5.273, 15.29], [8.003, 7.577, 6.836], [0.567, 2.962, 7.4], [3.082, 6.84, 7.931], [10.436, 3.214, 10.486], [7.867, 2.301, 7.007], [8.279, 9.181, 9.033], [9.19, 0.723, 5.267], [6.716, 6.516, 8.784], [3.444, 5.372, 5.826], [4.472, 10.071, 8.459], [1.948, 3.514, 6.825], [8.591, 3.736, 15.938], [4.411, 0.282, 9.972], [2.856, 9.693, 6.056], [0.377, 2.569, 14.94], [8.981, 2.532, 10.854], [3.431, 5.808, 9.103], [6.236, 8.402, 10.847], [1.392, 3.857, 14.797], [8.104, 3.951, 9.027], [0.556, 2.949, 9.018], [3.469, 4.04, 6.776], [0.945, 6.963, 11.828], [7.447, 10.14, 6.803], [10.463, 7.297, 9.421], [6.255, 8.352, 12.498], [1.006, 9.215, 13.316], [5.791, 1.617, 13.833], [5.59, 1.013, 12.335], [3.98, 4.497, 8.281], [5.157, 0.792, 7.634], [8.994, 4.178, 13.414], [8.452, 7.009, 10.864], [2.45, 2.569, 12.337], [7.414, 4.981, 6.739], [9.186, 8.189, 10.096], [2.074, 5.552, 9.924], [8.344, 8.638, 14.907], [3.92, 3.818, 18.918], [7.563, 3.951, 19.478], [0.601, 6.239, 17.864], [9.408, 7.706, 20.101], [6.144, 5.362, 19.606], [5.629, 8.054, 20.042], [9.349, 0.244, 20.095], [4.495, 1.623, 17.292], [8.446, 5.282, 18.287], [2.377, 9.474, 23.745], [1.681, 8.115, 16.099], [2.375, 2.79, 22.219], [3.493, 1.818, 15.578], [5.874, 8.039, 22.225], [0.763, 7.257, 19.554], [4.125, 6.635, 21.739], [5.463, 0.175, 19.207], [9.377, 9.47, 23.75], [7.625, 9.157, 21.932], [2.374, 1.414, 23.692], [9.605, 10.172, 15.406], [4.699, 2.798, 14.09], [4.127, 0.124, 23.317], [4.134, 1.853, 19.336], [0.817, 3.896, 19.466], [2.376, 6.664, 23.695], [0.626, 9.157, 21.929], [0.628, 6.636, 21.738], [6.604, 6.816, 12.963], [0.625, 3.907, 21.927], [5.875, 2.79, 22.22], [7.626, 0.123, 23.318], [2.373, 4.222, 23.746], [7.624, 6.637, 21.739], [1.951, 5.413, 19.945], [4.124, 1.386, 21.736], [7.626, 5.374, 23.318], [0.628, 1.385, 21.734], [9.376, 2.79, 22.219], [6.638, 4.711, 14.513], [5.877, 4.218, 23.748], [7.538, 9.869, 18.123], [4.125, 5.374, 23.32], [7.627, 1.386, 21.735], [7.528, 0.742, 19.598], [0.626, 5.373, 23.317], [9.376, 6.66, 23.692], [0.778, 0.362, 19.688], [4.126, 3.908, 21.931], [2.503, 8.047, 20.204], [9.376, 8.04, 22.223], [0.158, 3.703, 17.61], [4.129, 9.16, 21.928], [9.376, 1.41, 23.688], [7.948, 2.224, 18.276], [2.377, 8.04, 22.222], [4.041, 8.952, 19.191], [0.626, 0.124, 23.315], [3.678, 6.804, 18.2], [5.864, 10.339, 16.971], [0.743, 9.096, 18.638], [5.875, 9.468, 23.754], [2.235, 0.307, 15.79], [9.376, 4.22, 23.746], [3.621, 6.546, 14.962], [4.114, 5.595, 19.686], [6.665, 8.929, 15.848], [9.664, 5.449, 16.638], [5.877, 1.408, 23.687], [7.626, 3.908, 21.929], [5.873, 6.659, 23.694], [2.167, 3.927, 13.27], [8.224, 5.768, 12.373], [5.226, 0.564, 14.984], [4.782, 5.336, 13.481], [7.389, 9.293, 13.193], [2.649, 3.606, 15.817], [9.641, 2.216, 16.87], [3.257, 8.927, 14.525], [2.893, 0.143, 19.462], [0.397, 1.042, 17.877], [9.448, 7.475, 13.476], [0.767, 9.756, 16.703], [0.006, 0.838, 13.398], [7.531, 7.461, 18.778], [2.028, 2.432, 20.011], [6.061, 2.55, 20.092], [4.344, 9.192, 17.23], [2.424, 6.383, 16.527], [9.45, 3.443, 20.178], [3.728, 2.554, 11.303]]}, "structure_after_r2SCAN": {"cell_angstrom": [10.5, 10.5, 29.0], "elements": "Si Si O O O Si O Si Si O O Si O O Si O O O O O O Si O O Si Si Si Si O O O Si O O O O Si O Si O O O O O Si O O O Si O O Si O Si O O Si O O O Si O Si O O O O O Si O Si O Hf O Hf O O O O O O O O O Hf Hf Hf Hf O O O O O O O Hf Hf Hf O O O O O Hf Hf O O O O Hf O Hf O O O Hf O Hf Hf O Hf O O Hf O O O O Hf Hf Hf O Hf O O O O O Hf O Hf O O O O Sc O La O O Sc La O O O Sc La La O O O Sc O O", "tags": "11010011101110000100101101000010011000100000001101111100010111110011101111111111112121212122211211222122222122221212212212121221212111212111122211111111111111111111", "positions_angstrom": [[4.94, 1.509, 10.827], [5.72, 7.53, 9.578], [6.332, 1.3, 5.246], [6.966, 4.358, 11.414], [5.314, 8.679, 8.454], [4.929, 1.329, 6.1], [8.589, 6.985, 16.145], [7.475, 3.262, 10.379], [0.07, 8.056, 12.497], [9.841, 3.925, 6.974], [6.209, 2.243, 10.099], [7.767, 3.6, 14.34], [10.266, 4.779, 10.739], [1.359, 10.039, 5.493], [8.41, 9.022, 7.441], [3.289, 8.158, 5.673], [5.456, 6.79, 6.47], [7.233, 2.04, 14.013], [3.045, 9.826, 7.686], [9.927, 9.384, 7.012], [4.498, 6.518, 10.074], [8.284, 3.799, 7.435], [0.927, 2.352, 11.454], [2.399, 1.258, 13.248], [10.483, 0.13, 6.138], [0.633, 6.134, 10.373], [7.74, 1.018, 6.021], [6.879, 6.454, 7.164], [4.402, 2.863, 6.18], [0.426, 1.409, 7.008], [9.92, 9.04, 11.282], [3.821, 6.833, 6.452], [3.861, 0.31, 5.41], [4.648, 8.384, 12.81], [0.626, 5.126, 15.124], [8.003, 7.577, 6.836], [0.567, 2.962, 7.4], [3.082, 6.84, 7.931], [10.379, 3.166, 10.465], [7.867, 2.301, 7.007], [8.279, 9.181, 9.033], [9.19, 0.723, 5.267], [6.716, 6.516, 8.784], [3.444, 5.372, 5.826], [4.472, 10.071, 8.459], [1.948, 3.514, 6.825], [8.454, 3.54, 15.822], [4.346, 0.268, 9.945], [2.856, 9.693, 6.056], [0.252, 2.431, 14.741], [8.921, 2.492, 10.818], [3.416, 5.799, 9.095], [6.25, 8.374, 10.812], [1.258, 3.725, 14.642], [8.104, 3.951, 9.027], [0.556, 2.949, 9.018], [3.469, 4.04, 6.776], [0.927, 6.87, 11.788], [7.447, 10.14, 6.803], [10.452, 7.258, 9.381], [6.204, 8.3, 12.45], [1.03, 9.075, 13.286], [5.695, 1.542, 13.734], [5.515, 0.952, 12.236], [3.98, 4.497, 8.281], [5.157, 0.792, 7.634], [8.911, 4.139, 13.355], [8.445, 6.976, 10.813], [2.392, 2.51, 12.24], [7.414, 4.981, 6.739], [9.185, 8.161, 10.071], [2.049, 5.505, 9.882], [8.189, 8.498, 14.805], [3.712, 3.554, 18.737], [7.374, 3.682, 19.252], [0.441, 6.04, 17.653], [9.206, 7.43, 19.899], [5.946, 5.084, 19.353], [5.422, 7.778, 19.849], [9.152, -0.045, 19.905], [4.287, 1.383, 17.135], [8.323, 5.042, 18.148], [2.174, 9.186, 23.537], [1.578, 7.918, 15.973], [2.172, 2.501, 22.011], [3.335, 1.675, 15.395], [5.672, 7.75, 22.017], [0.562, 7.012, 19.352], [3.922, 6.347, 21.531], [5.27, -0.096, 19.028], [9.174, 9.182, 23.541], [7.422, 8.869, 21.724], [2.172, 1.125, 23.484], [9.462, 10.035, 15.279], [4.612, 2.728, 13.988], [3.924, -0.164, 23.108], [3.932, 1.59, 19.156], [0.625, 3.611, 19.281], [2.173, 6.376, 23.486], [0.423, 8.869, 21.721], [0.426, 6.348, 21.53], [6.63, 6.796, 12.968], [0.422, 3.619, 21.718], [5.673, 2.502, 22.011], [7.424, -0.165, 23.11], [2.17, 3.934, 23.538], [7.421, 6.349, 21.53], [1.74, 5.142, 19.726], [3.922, 1.098, 21.527], [7.423, 5.085, 23.11], [0.425, 1.097, 21.525], [9.173, 2.501, 22.011], [6.553, 4.621, 14.447], [5.674, 3.93, 23.54], [7.346, 9.613, 17.941], [3.922, 5.085, 23.112], [7.424, 1.097, 21.526], [7.355, 0.489, 19.395], [0.424, 5.085, 23.109], [9.173, 6.372, 23.484], [0.583, 0.104, 19.505], [3.923, 3.62, 21.723], [2.317, 7.768, 19.999], [9.173, 7.751, 22.015], [0.011, 3.48, 17.416], [3.926, 8.872, 21.72], [9.173, 1.121, 23.48], [7.749, 1.961, 18.042], [2.174, 7.752, 22.014], [3.847, 8.689, 18.992], [0.424, -0.164, 23.107], [3.514, 6.551, 18.006], [5.682, 10.153, 16.825], [0.553, 8.852, 18.458], [5.672, 9.179, 23.545], [2.068, 0.162, 15.602], [9.174, 3.932, 23.538], [3.52, 6.353, 14.83], [3.91, 5.328, 19.489], [6.455, 8.763, 15.649], [9.506, 5.258, 16.477], [5.674, 1.12, 23.478], [7.424, 3.62, 21.721], [5.67, 6.371, 23.486], [2.078, 3.86, 13.152], [8.207, 5.734, 12.322], [5.124, 0.467, 14.854], [4.75, 5.242, 13.354], [7.313, 9.279, 13.116], [2.488, 3.454, 15.688], [9.499, 1.984, 16.663], [3.271, 8.722, 14.521], [2.694, -0.131, 19.257], [0.23, 0.826, 17.717], [9.411, 7.399, 13.415], [0.644, 9.556, 16.526], [0.003, 0.642, 13.273], [7.319, 7.178, 18.578], [1.84, 2.16, 19.824], [5.873, 2.279, 19.886], [4.171, 8.973, 17.034], [2.263, 6.143, 16.353], [9.245, 3.11, 19.965], [3.674, 2.554, 11.213]]}, "run_times": ["melt and quench of 2 cells with the learned potential PET-MAD, 64 runs (164 atoms): 2,180 to 5,998 s each on 4 vCPUs (AMD EPYC, Intel Xeon).", "r²SCAN relaxation, 128 runs (164 atoms): 141 to 934 s each on 16 vCPUs (AMD EPYC, Intel Xeon).", "HSE06 single point, 4 runs (164 atoms): 595 to 769 s each on 16 vCPUs (AMD EPYC, Intel Xeon)."]}